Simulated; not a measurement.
{"formula": "Cd4TeSeS2", "space_group": "I-42m", "property": "point defect", "of": {"defect": "Pr on Cd's site"}, "method": {"name": "HSE06 supercell at one k-point, with the atoms held where r²SCAN+rVV10 left them after a search in PBEsol, and corrected for its size, with the 4f electrons of Pr held in the core, as many as Pr³⁺ has", "program": "VASP 6.6.1, with our DFT code for the band gap and the permittivities, and pydefect 0.10.1 for the correction", "known_error": "This sort of defect wasn't checked systematically, but donors' levels deeper than 0.1 eV were 0.3 eV from measured ones on average, and anion vacancies' 0.5 eV; any level at which the 4f shell of Pr gains or loses an electron is missing, and so is any charge that needs one."}, "notes": ["Charges from +1 to −1 were calculated, in a supercell of 48 atoms whose images lie 11.4 Å apart. There, at one mean-value k-point, away from Γ, VASP relaxed eleven defect structures with PBEsol, and then, with r²SCAN+rVV10, the best at each charge that the defect held. A relaxation stops, often at its first step in the second functional, once it is predicted to gain under 4 meV more in the first or 8 meV in the second, and that gain is counted. One that runs out of steps may have up to 50 meV left. The size correction (after Kumagai and Oba) uses a static permittivity of 9.8.", "Only the nearest neighbours are listed, so longer bonds may be left out.", "A shallow level's depth isn't the hybrid's own, since the model takes its mass and permittivity from the study in r²SCAN.", "The remaining notes are on the crystal's structure and ground state.", "Without spin–orbit coupling, a narrow gap in r²SCAN+rVV10 of a compound of Sb, Te, Hg or Tl can be too wide as well as too narrow.", "With spin–orbit coupling a gap in r²SCAN+rVV10 is usually too narrow, so it needn't be nearer the real one than the gap without."], "caution": "Some of these results are doubtful; see the notes after them.", "values": {"host_band_gap_eV": 1.59, "stable_charges": [1, 0], "transition_levels": [{"charges": "+1/0", "above_valence_band_eV": 1.57, "below_conduction_band_eV": 0.02, "kind": "shallow donor"}]}, "structure": {"cell": {"a": 6.09, "c": 12.104}, "sites": [["Cd", "8i", 0.2392, 0.2392, 0.3644], ["Te", "2a", 0, 0, 0], ["Se", "2b", 0, 0, 0.5], ["S", "4d", 0, 0.5, 0.25]], "relaxed_in": "r²SCAN+rVV10", "starting_structure": "a calculated one from the Alexandria database"}, "ground_state": {"method": "r²SCAN+rVV10", "program": "our DFT code", "energy_above_hull_meV_per_atom": 24, "magnetic_order": "none"}, "notes_on_the_results": {"notes": ["VASP then ran HSE06 on two of the defect's structures and on the perfect cell, with the atoms held. Those are the states that were stable in r²SCAN or might become so, and the hybrid hasn't tested any other charge. The valence-band top is the perfect cell's highest level, moved by r²SCAN's step from its k-point to the true top, and the gap of 1.6 eV is HSE06's by our DFT code. These values leave out spin–orbit coupling, which narrows the ground state's gap by 0.14 eV.", "As the Fermi level rises through the gap, the defect's charge goes from +1 to 0. (+1/0) is shallow: no deeper state of its electron was found, and a hydrogen-like model with a calculated band mass of 0.13 free-electron masses binds it by roughly 0.018 eV. No negative state was found to be stable in the gap.", "Counting from the valence-band top, the study from r²SCAN+rVV10's energies, in the same gap, has (+1/0) shallow, about 0.018 eV from the conduction-band bottom by a hydrogen-like model.", "At a charge of +1, it has 2 S at 2.72 Å, 1 Se at 2.81 Å and 1 Te at 3.08 Å, where Cd had 2 S at 2.56 Å, 1 Se at 2.63 Å and 1 Te at 2.78 Å, and lies 0.5 Å off the site.", "In HSE06 some of the charge is in a band at a charge of 0, so that state is left out.", "The 4f electrons of Pr are held in the core, so any band edge, level or trapping that they would bring is left out. At a charge of −1 the extra electrons spread widely from each of the search's usual starting structures that settled in PBEsol, whose conduction band lies too low. So four distorted starting structures were relaxed again at a k-point where that band lies 0.68 eV higher. The lowest structure that kept those electrons localised was relaxed in r²SCAN+rVV10 at the usual k-point, and kept them there too.", "These further numbers aren't settled. A state at a charge of 0 isn't counted, since some of the charge is in a band. If it is counted, then by HSE06's own states, at +1 and 0, (+1/0) lies 0.72 eV inside the conduction band. The energy of so spread an electron depends on the cell. At its one k-point, the perfect crystal's lowest empty level lies 0.98 eV above the conduction-band bottom, and the electron gains up to 0.10 eV by exchange with itself."]}, "run_times": {"this_property": ["Our DFT code, r²SCAN single point, 2 runs (8 atoms): 6 s (75 k-points) and 24 s (200 k-points) on 4 vCPUs.", "Our DFT code, r²SCAN single point with band energies, 3 runs (8 atoms, 75 k-points): from 10 s (bands at 4 k-points) to 15 s (bands at 3 k-points) on 4 vCPUs (Intel Xeon), summing to 36 s.", "Our DFT code, HSE06 single point (8 atoms, 75 k-points): 44 s on 16 vCPUs (AMD EPYC).", "Our DFT code, r²SCAN DFPT Γ-point phonons, permittivity and Born charges with their ground state (8 atoms, 5×5×5 k-mesh, 8×8×8 k-mesh for the density and further k-points of its own for the field's response): 2.3 min on 16 vCPUs (AMD EPYC).", "pydefect, finite-size charge corrections, 12 runs: 2 to 3 s each on 4 vCPUs, summing to 30 s.", "Its runs, timed or not, include those on the perfect crystal, and the semilocal search for the defect's structures."]}}